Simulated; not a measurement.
{"formula": "Ca2AuSb", "space_group": "Amm2", "property": "optical response and colour of a metal", "method": {"name": "r²SCAN+rVV10", "program": "dft", "known_error": "In our tests on 21 metals, its reflectance near 633 nm missed the measured one by 4 percentage points in the median, but by 19 to 28 in copper, TiN and AuAl₂, and in an earlier test by 38 in VN."}, "notes": ["The spectrum is that of independent particles, without local fields or spin–orbit coupling. The free electrons' damping isn't calculated, but taken as 0.1 eV. The transitions between bands are smeared by 0.1 eV, and their lifetimes, which would smooth peaks and dips, are left out.", "A reflectance is a flat surface's at normal incidence, and the colour is that of its mirror reflection in daylight. They and ε are means over polarisations. The film is free-standing and has that mean ε, and the sunlight is AM1.5G. The sphere is far smaller than the wavelength, and a value for a range is a mean over photon energy. The dip is the lowest clear local minimum from 390 to 750 nm, and its place is only rough.", "r²SCAN+rVV10 puts the filled d bands of Au too high, so any transitions from them begin too low, in a true metal by some tenths of an eV.", "The lowest plasmon is taken as the first energy at which ε₁ rises through zero with an ε₂ under 2, or under 5 if that zero is sharp. The strongest peak of energy loss can lie far higher. Over 8 eV ε₁ often grazes zero, so the plasmon can be many eV wide, and another zero could have counted. Its energy hasn't been tested against measurement."], "values": {"unscreened_plasma_energy_of_free_electrons_eV": 1.34, "least_unscreened_plasma_energy_over_polarisations_eV": 0.93, "polarisation_of_plasmon_and_onset": "along c", "lowest_plasmon_eV": 11.79, "interband_onset_eV": null, "reflectance_percent": {"450 nm": 41, "550 nm": 45, "633 nm": 40, "650 nm": 41}, "permittivity_at_633_nm": {"ε1": 12, "ε2": 14}, "dip_in_reflectance": {"wavelength_nm": 420, "reflectance_percent": 39}, "interband_ε2": {"0.5 eV": 10, "0.75 eV": 11, "1 eV": 7.2, "1.25 eV": 5.8, "1.5 eV": 7.1, "2 eV": 14, "3 eV": 11, "5 eV": 7.1}, "colour_CIELAB": {"L*": 71, "a*": -3, "b*": 2, "C*": 4}, "sunlight_absorbed_by_an_opaque_piece_percent": 60, "daylight_through_a_10_nm_film_percent": 27, "width_of_hyperbolic_range_eV": 0.0, "absorption_of_a_small_sphere_in_water_um2_per_um3": {"400 to 700 nm": 11, "700 to 1350 nm": 3.7}, "mean_interband_ε2_from_800_to_2500_nm": 8.0}, "structure": {"cell": {"a": 4.522, "b": 4.236, "c": 11.382}, "sites": [["Ca", "2a", 0, 0, 0], ["Ca", "2b", 0.5, 0, 0.2807], ["Au", "2a", 0, 0, 0.7314], ["Sb", "2b", 0.5, 0, 0.5618]], "relaxed_in": "r²SCAN+rVV10", "starting_structure": "a calculated one from the Alexandria database"}, "ground_state": {"method": "r²SCAN+rVV10", "program": "dft", "energy_above_hull_meV_per_atom": 76, "magnetic_order": "none"}, "notes_on_the_results": {"notes": ["The free electrons' plasma energy is 1.34 eV (0.9 along a, 1.5 along b and 1.5 along c). The plasmon is given for light polarised along c, where the crystal conducts best. That polarisation's ε₁ first rises through zero at 0.33 eV, but with an ε₂ of 17 that is too damped to count as a plasmon. The lowest zero that is sharp, or has little loss, is the plasmon at 11.79 eV.", "Up to 8 eV, the mean ε₂ of the transitions between bands has local peaks of 12 at 0.6 eV, 19 at 2.2 eV and 17 at 3.2 eV. For light polarised along c, the ε₂ of the transitions between bands is already over 1 at 0.3 eV, the lowest energy that is looked at, so no onset is given. A clear window, in which it stays under 1 just above the plasmon, is looked for only where the plasmon lies under 5 eV.", "At 633 nm, by axis, ε is 20 + 21i along a, 6.1 + 6.9i along b and 11 + 13i along c. Depending on the polarisation, it reflects 51% along a, 30% along b and 41% along c, a contrast of 21 points.", "The absorption of a small sphere of it in water has no strong, clear peak between 0.5 and 5 eV, but rises to 66 μm² per μm³ by 5 eV. The sphere's plasmon needs ε₁ near −3.5 and a small ε₂.", "From 3.16 eV to 5.42 eV, ε₁ is negative for one polarisation and positive for another, and that is the widest of several such stretches. But to count as hyperbolic it has to be larger in size than ε₂ in both, and no such range is 0.05 eV wide. Within that stretch it comes nearest at 3.48 eV, where ε is −3.3 + 10i along a, 6.4 + 8.0i along b and −5.7 + 8.7i along c.", "The remaining notes are on the crystal's structure and ground state.", "Another structure of this formula, one from our own calculations in space group P2_1/m, lies 75 meV per atom below the crystal."]}, "run_times": {"this_property": ["r²SCAN+rVV10 single point with independent-particle optics (4 atoms, 560 k-points, 140-point k-mesh for the optics, 69 bands, k·p interpolation between the k-points): 20 s on 4 vCPUs (AMD EPYC)."]}}